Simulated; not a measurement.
{"property": "formation energy and charge levels of a defect in a 2D semiconductor or insulator", "host": "monolayer MoS₂ (2H)", "formula": "MoS2", "defect": "Be on a site of S", "symbol": "Be_S", "series": ["Atoms on a site of S, in monolayer MoS₂, with what is put in changing", "Monolayers with Be on the site of an anion, with the host changing"], "method": "Plane-wave PAW DFT in our DFT code, on a free-standing monolayer that repeats only in its plane, with no symmetry and no vibrations. r²SCAN+rVV10 made 89 rough relaxations in a cell of 48 sites at one k-point, from different sites, remade bonds, random moves and net spins, and from the lowest neutral shapes among 120 relaxations in a learned potential. The search had no starts from the learned potential PET-MAD. In 3,051 other cases its starts gave a neutral form over 0.1 eV (4% of a typical gap) below the other first starts' in 1.0%, and such a form of another defect in 2.4%. That test covered only neutral states. r²SCAN+rVV10 relaxed the lowest few at each charge in the main cell of 108 sites at Γ, and HSE06, which has no dispersion here, relaxed the lowest few of those, and each charge's shape at the next. r²SCAN+rVV10 also tried HSE06's lowest. rev-vdW-DF2 relaxed only r²SCAN+rVV10's lowest, or failing that HSE06's. Each of these three functionals has its own lattice, which is held. Forces were brought under 0.025 eV/Å. The charges from −2 to +2 were tried. The screened hybrid is a single point on HSE06's structure. It is r²SCAN with a share of exact exchange that follows the sheet's calculated screening, from 6% at short range to 100% at long range. Spin–orbit coupling is only in the values that name it, which are single points with any moment along the normal. Each listed charge's lowest state in the main cell was tested by our DFT code's search for lower electronic states. A charged cell is corrected to a lone defect by our own form of the dielectric-slab correction (after Komsa and others, Phys. Rev. X 4, 031044), with r²SCAN+rVV10's static polarisabilities and the far atoms' potentials.", "lab_check_and_known_error": "This kind missed its lab check for levels, sites and ionisation energies, and passed it for the type of doping. The levels were measured by tunnelling in Mo and W dichalcogenides on substrates, while these sheets are free, and are themselves uncertain by 0.1 to 0.35 eV. With spin–orbit shifts added, HSE06's one-electron levels missed 21 measured depths by 0.30 eV on average (14% of the gap, against a mark of 10%), mostly by being shallower, and ordered 87% of clearly different pairs rightly. Its charge transition levels missed 12 by 0.29 eV (15%), the screened hybrid's by 0.27 (14%), and both ordered only 55% rightly. HSE06 had the measured type of doping in 24 of 26 cases, and the site, shape or spin in 10 of 14, some of them measured on thicker crystals, and two hosts' ionisation energies missed by 3% on average. Before doubtful measurements were set aside those were 25 of 29, 10 of 15 and, for three hosts, 6%. No formation energy was checked against a measurement. In r²SCAN+rVV10, and mostly in Mo and W dichalcogenides, a cell about twice as large moved formation energies and levels by 0.02 eV on average (under 1% of the mean energy or gap), though a shallow carrier's can move by 0.2. In that functional VASP repeated 49 formation energies to 0.02 eV on average (0.7% of their mean size), and 99 levels to under 0.01 eV (0.3% of the gap). In 59 cases from across this kind, a search with three times the starts found an HSE06 state that was over 0.1 eV lower (4% of a typical gap) at 10 of 195 charges, by up to 0.85 eV, though at none in a Mo or W dichalcogenide.", "definitions": "A defect counts as named while its guests stay near their sites and no other atom leaves its own by most of a bond. Other defects of the same atoms, such as swaps, weren't searched in full. Charge transition levels are thermodynamic, between the lowest shapes and spins found at each charge, and include the weakly screened energy of charging a sheet in vacuum. Of the band gaps, only the screened hybrid's and G₀W₀'s have that energy too, so a level just beyond another method's edge (a negative depth) can be inside a free sheet's gap. The screened hybrid's depths can be a few tenths of an eV too large, as its gap is mostly wider than G₀W₀'s and lacks spin–orbit coupling. A substrate or a dielectric would narrow the gap, and make donors and acceptors shallower. A carrier spreads over the cell if its mean weight on the outer half of the atoms is over 60% of that on all. A charge that is only such a carrier isn't counted, and a method that doesn't hold a charge has no value for its levels. A defect that is positive at mid-gap acts as a donor, and one that is negative as an acceptor, while a neutral one may still be a deep trap. There two charges are given where a level lies within 0.1 eV, and a neutral defect's spread carrier counts as given up. The screening length is 2π times the in-plane polarisability. One-electron levels are Kohn–Sham eigenvalues above that method's valence band, aligned by the far atoms with no charge correction. They're among the ten bands on either side of the last filled one, less those that spread over the cell. Without spin or spin–orbit coupling each holds two electrons. HSE06's solid reservoirs have r²SCAN+rVV10's cells, which are scaled to its own minimum unless they hold layers, chains or molecules. In a limit that is rich in one of the host's elements, the monolayer sets the other's, and no further compound is considered. A method in which the monolayer is unstable against its elements has no such limits. Heights count from the bent sheet, and nearest atoms are in Å from the defect's middle, with z along the normal. Moments are Hirshfeld's. A small v is a vacancy.", "notes": ["In the screened hybrid the charge -2 is stable over less than 0.15 eV, which is within the method's error."], "host_values": {"lattice_constants_Å": {"HSE06": [3.15], "r²SCAN+rVV10": [3.172], "rev-vdW-DF2": [3.17]}, "bonds_in_HSE06_Å": {"Mo–S": [2.39]}, "band_gap_eV": {"HSE06": 2.22, "screened hybrid": 2.75, "r²SCAN+rVV10": 1.77, "rev-vdW-DF2": 1.73, "r²SCAN+rVV10 with spin–orbit coupling": 1.73, "G₀W₀ from r²SCAN, on HSE06's structure": 2.49}, "valence_band_from_the_vacuum_eV": {"HSE06": -6.38, "screened hybrid": -6.66, "r²SCAN+rVV10": -6.16, "rev-vdW-DF2": -6.16, "r²SCAN+rVV10 with spin–orbit coupling": -6.12}, "static_screening_length_in_r²SCAN+rVV10_Å": 42.2, "formation_energy_eV_per_formula_unit": {"HSE06": -2.92, "r²SCAN+rVV10": -2.78, "rev-vdW-DF2": -2.68}}, "formation_energy_when_neutral_eV": {"from hcp Be and α-S": {"HSE06": 3.84, "r²SCAN+rVV10": 3.99, "rev-vdW-DF2": 4.03}, "on the two limits": "They are lower bounds, since a guest's own compounds with the host's elements may form first, which can raise them by several eV.", "Mo-rich, with Be from hcp Be": {"HSE06": 2.38, "r²SCAN+rVV10": 2.6, "rev-vdW-DF2": 2.69}, "S-rich, with Be from hcp Be": {"HSE06": 3.84, "r²SCAN+rVV10": 3.99, "rev-vdW-DF2": 4.03}}, "charge_with_the_Fermi_level_at_mid_gap": {"HSE06": "0", "screened hybrid": "0", "r²SCAN+rVV10": "0", "rev-vdW-DF2": "0"}, "charges_stable_within_the_gap": {"HSE06": [1, 0, -1], "screened hybrid": [1, 0, -1, -2]}, "charge_transition_levels": [{"transition": "(+2/+1)", "from_the_vacuum_eV": {"HSE06": -6.69, "screened hybrid": -6.68, "r²SCAN+rVV10": -6.66, "rev-vdW-DF2": -6.62, "r²SCAN+rVV10 with spin–orbit coupling": -6.66}, "above_the_valence_band_eV": {"HSE06": -0.31, "screened hybrid": -0.02, "r²SCAN+rVV10": -0.5, "rev-vdW-DF2": -0.46, "r²SCAN+rVV10 with spin–orbit coupling": -0.54}, "below_the_conduction_band_eV": {"HSE06": 2.53, "screened hybrid": 2.77, "r²SCAN+rVV10": 2.27, "rev-vdW-DF2": 2.19, "r²SCAN+rVV10 with spin–orbit coupling": 2.27}}, {"transition": "(+1/0)", "from_the_vacuum_eV": {"HSE06": -5.62, "screened hybrid": -5.59, "r²SCAN+rVV10": -5.59, "rev-vdW-DF2": -5.54, "r²SCAN+rVV10 with spin–orbit coupling": -5.58}, "above_the_valence_band_eV": {"HSE06": 0.76, "screened hybrid": 1.07, "r²SCAN+rVV10": 0.57, "rev-vdW-DF2": 0.62, "r²SCAN+rVV10 with spin–orbit coupling": 0.54}, "below_the_conduction_band_eV": {"HSE06": 1.47, "screened hybrid": 1.68, "r²SCAN+rVV10": 1.2, "rev-vdW-DF2": 1.11, "r²SCAN+rVV10 with spin–orbit coupling": 1.19}}, {"transition": "(0/-1)", "from_the_vacuum_eV": {"HSE06": -4.82, "screened hybrid": -4.8, "r²SCAN+rVV10": -4.85, "rev-vdW-DF2": -5.03, "r²SCAN+rVV10 with spin–orbit coupling": -4.84}, "above_the_valence_band_eV": {"HSE06": 1.56, "screened hybrid": 1.86, "r²SCAN+rVV10": 1.31, "rev-vdW-DF2": 1.13, "r²SCAN+rVV10 with spin–orbit coupling": 1.28}, "below_the_conduction_band_eV": {"HSE06": 0.67, "screened hybrid": 0.89, "r²SCAN+rVV10": 0.45, "rev-vdW-DF2": 0.59, "r²SCAN+rVV10 with spin–orbit coupling": 0.45}}, {"transition": "(-1/-2)", "from_the_vacuum_eV": {"HSE06": -3.99, "screened hybrid": -3.94, "r²SCAN+rVV10": -3.98, "rev-vdW-DF2": -4.05, "r²SCAN+rVV10 with spin–orbit coupling": -3.97}, "above_the_valence_band_eV": {"HSE06": 2.39, "screened hybrid": 2.72, "r²SCAN+rVV10": 2.19, "rev-vdW-DF2": 2.11, "r²SCAN+rVV10 with spin–orbit coupling": 2.15}, "below_the_conduction_band_eV": {"HSE06": -0.17, "screened hybrid": 0.04, "r²SCAN+rVV10": -0.42, "rev-vdW-DF2": -0.38, "r²SCAN+rVV10 with spin–orbit coupling": -0.42}}], "agreement_of_the_methods": "HSE06, r²SCAN+rVV10 and rev-vdW-DF2 agree on the sign of the formation energy from the elements, and span 0.19 eV, or 5% of the largest. HSE06, screened hybrid, r²SCAN+rVV10 and rev-vdW-DF2 agree on its charge at mid-gap. From the vacuum, the 4 functionals' (+2/+1) levels span 0.07 eV, or 3% of HSE06's gap. From the vacuum, the 4 functionals' (+1/0) levels span 0.08 eV, or 4% of HSE06's gap. From the vacuum, the 4 functionals' (0/-1) levels span 0.23 eV, or 10% of HSE06's gap. From the vacuum, the 4 functionals' (-1/-2) levels span 0.11 eV, or 5% of HSE06's gap.", "states": [{"charge": 2, "method": "HSE06", "net_spin_μB": 0, "structure": "One Be lies 0.18 Å beyond the sheet's outer plane of atoms, bridging two atoms, with 2 S at 1.99 Å and 3 Mo at 2.43 (×2) and 2.72 Å. A site of S is empty, and around it Mo–Mo is 3.11 Å, against 3.15 Å in the perfect sheet.", "Bader_charges_e": ["Be +1.26"], "one_electron_levels_in_the_gap_eV": {"HSE06": ["1.15: empty, 67% on Mo, 28% on S", "1.28: empty, 67% on Mo, 31% on S", "1.96: empty, 55% on Mo, 32% on S, 13% on Be"], "r²SCAN+rVV10 with spin–orbit coupling": ["0.65 (×2): empty", "0.76 (×2): empty", "1.44 (×2): empty", "1.58 (×2): empty"]}, "charge_correction_eV": 3.09, "nearest_atoms": ["Be 0.00 0.75 1.72", "S 1.58 1.95 1.65", "S -1.58 1.95 1.65", "Mo 0.00 -2.54 -0.05", "Mo -1.55 0.16 -0.06", "Mo 1.55 0.16 -0.06", "Mo 0.00 2.87 0.03", "S 1.55 -3.42 1.52", "S -1.55 -3.42 1.52", "S 3.10 -0.75 1.51", "S -3.10 -0.75 1.51", "S 0.00 -0.74 -1.59"]}, {"charge": 1, "method": "HSE06", "net_spin_μB": 1, "structure": "One Be lies 0.06 Å outwards and 1.38 Å sideways from a site of S, with 2 S at 2.03 Å and 3 Mo at 2.39 (×2) and 2.74 Å. From it, that site's other neighbours are 1 Mo at 3.52 Å.", "largest_moments_μB": ["Mo 0.47", "Mo 0.47", "Mo -0.08"], "Bader_charges_e": ["Be +1.27"], "one_electron_levels_in_the_gap_eV": {"HSE06": ["0.35: up, filled, 66% on Mo, 30% on S", "1.57: up, empty, 68% on Mo, 29% on S", "2.09: up, empty, 62% on Mo, 28% on S, 10% on Be", "1.60: down, empty, 67% on Mo, 30% on S", "1.67: down, empty, 66% on Mo, 29% on S, 6% on Be", "2.09: down, empty, 64% on Mo, 27% on S, 9% on Be"], "r²SCAN+rVV10 with spin–orbit coupling": ["0.39: filled", "1.03: empty", "1.07: empty", "1.14: empty", "1.57 (×2): empty"]}, "charge_correction_eV": 0.79, "nearest_atoms": ["Be 0.00 0.69 1.58", "S -1.58 1.97 1.61", "S 1.58 1.97 1.61", "Mo 0.00 -2.44 -0.03", "Mo -1.61 0.21 -0.12", "Mo 1.61 0.21 -0.12", "Mo 0.00 2.93 0.00", "S -1.56 -3.34 1.52", "S 1.56 -3.34 1.52", "S 3.12 -0.69 1.48", "S -3.12 -0.69 1.48", "S 0.00 -0.68 -1.62"]}, {"charge": 0, "method": "HSE06", "net_spin_μB": 2, "structure": "One Be lies 0.06 Å outwards and 1.38 Å sideways from a site of S, with 2 S at 2.04 Å and 3 Mo at 2.37 (×2) and 2.76 Å. From it, that site's other neighbours are 1 Mo at 3.61 Å.", "largest_moments_μB": ["Mo 0.77", "Mo 0.53", "Mo 0.53", "Mo -0.08", "Mo -0.06", "Mo -0.06"], "Bader_charges_e": ["Be +1.30"], "one_electron_levels_in_the_gap_eV": {"HSE06": ["0.58: up, filled, 67% on Mo, 28% on S, 5% on Be", "0.67: up, filled, 68% on Mo, 30% on S", "2.15: up, empty, 60% on Mo, 29% on S, 11% on Be", "1.97: down, empty, 65% on Mo, 28% on S, 6% on Be", "2.12: down, empty, 56% on Mo, 33% on S, 11% on Be"], "r²SCAN+rVV10 with spin–orbit coupling": ["0.64: filled", "0.78: filled", "1.42: empty", "1.62 (×2): empty", "1.70: empty"]}, "nearest_atoms": ["Be 0.00 0.69 1.57", "S -1.57 1.99 1.61", "S 1.57 1.99 1.61", "Mo -1.60 0.25 -0.12", "Mo 1.60 0.24 -0.12", "Mo 0.00 -2.50 -0.11", "Mo 0.00 2.95 0.00", "S 1.54 -3.35 1.50", "S -1.54 -3.35 1.50", "S 3.10 -0.69 1.48", "S -3.10 -0.69 1.48", "S 0.00 -0.67 -1.62"], "next_states_found": [{"higher_by_eV": {"HSE06": 0.09}, "net_spin_μB": 0, "structure": "One Be lies 0.06 Å beyond the sheet's outer plane of atoms, bridging two atoms, with 2 S at 2.03 Å and 3 Mo at 2.37 (×2) and 2.74 Å. A site of S is empty, and around it Mo–Mo is 3.18 Å, against 3.15 Å in the perfect sheet. Its moments are opposed (a broken-symmetry state), so this isn't a true gap between multiplets."}, {"higher_by_eV": {"HSE06": 0.14}, "net_spin_μB": 0, "structure": "One Be lies 0.06 Å inwards and 1.07 Å sideways from a site of S, with 2 S at 2.18 Å and 3 Mo at 2.32 (×2) and 2.90 Å. From it, that site's other neighbours are 1 Mo at 3.12 Å."}]}, {"charge": -1, "method": "HSE06", "net_spin_μB": 1, "structure": "One Be lies 0.18 Å inwards and 0.17 Å sideways from a site of S, with 3 Mo at 2.29 (×2) and 2.42 Å.", "largest_moments_μB": ["Mo 0.57", "Mo 0.12", "Be 0.10", "Mo 0.08"], "Bader_charges_e": ["Be +1.30"], "one_electron_levels_in_the_gap_eV": {"HSE06": ["0.46 (×2): up, filled, 58% on Mo, 28% on S, 14% on Be", "0.03: down, filled, 61% on Mo, 38% on S", "0.64: down, filled, 56% on Mo, 27% on S, 18% on Be", "1.70: down, empty, 58% on Mo, 26% on S, 16% on Be"], "r²SCAN+rVV10 with spin–orbit coupling": ["0.07: filled", "0.47: filled", "0.53: filled", "0.63: filled", "1.22: empty"]}, "charge_correction_eV": 0.73, "nearest_atoms": ["Be 0.00 0.00 1.30", "Mo 1.63 0.73 -0.14", "Mo -1.65 0.73 -0.13", "Mo -0.02 -1.98 -0.11", "S 1.54 2.49 1.49", "S -0.01 -0.16 -1.63", "S -1.56 2.49 1.49", "S 1.54 -2.81 1.49", "S -1.57 -2.82 1.49", "S 3.11 -0.17 1.49", "S -3.13 -0.17 1.49"]}, {"charge": -2, "method": "HSE06", "net_spin_μB": 0, "structure": "One Be lies 0.28 Å inwards from a site of S, with 3 Mo at 2.29 Å.", "Bader_charges_e": ["Be +1.35"], "one_electron_levels_in_the_gap_eV": {"HSE06": ["0.18: filled, 57% on Mo, 42% on S", "0.90 (×2): filled, 58% on Mo, 26% on S, 16% on Be"], "r²SCAN+rVV10 with spin–orbit coupling": ["0.06 (×2): filled", "0.19 (×2): filled", "0.93 (×4): filled"]}, "charge_correction_eV": 3.01, "nearest_atoms": ["Be 0.00 0.00 1.19", "Mo 0.00 -1.87 -0.14", "Mo -1.62 0.93 -0.14", "Mo 1.62 0.93 -0.14", "S 0.00 0.00 -1.63", "S 1.54 -2.67 1.48", "S 1.54 2.67 1.48", "S -3.09 0.00 1.48", "S -1.54 -2.67 1.48", "S -1.54 2.67 1.48", "S 3.09 0.00 1.48"]}], "lowest_neutral_shapes_of_the_search": [{"method": "r²SCAN+rVV10, roughly, in the small cell", "above_the_lowest_eV": 0.0, "net_spin_μB": 2, "structure": "One Be lies 0.08 Å beyond the sheet's outer plane of atoms, bridging two atoms, with 2 S at 2.04 Å and 3 Mo at 2.38 (×2) and 2.76 Å. A site of S is empty, and around it Mo–Mo is 3.20 Å, against 3.17 Å in the perfect sheet."}, {"method": "r²SCAN+rVV10, roughly, in the small cell", "above_the_lowest_eV": 0.11, "net_spin_μB": 0, "structure": "One Be lies 1.14 Å sideways from a site of S, with 2 S at 2.16 Å and 3 Mo at 2.34 (×2) and 2.89 Å. From it, that site's other neighbours are 1 Mo at 3.20 Å."}], "run_times": ["r²SCAN+rVV10 single point in our DFT code (48 atoms): 16 s on 4 vCPUs (AMD EPYC).", "r²SCAN+rVV10 rough relaxations of the search, up to eight in turn, in our DFT code, 20 runs (48 atoms): 48 to 1,089 s each on 4 vCPUs (AMD EPYC 9755).", "relaxations with a learned potential, and not DFT (48 atoms): 4 s on one shared H100.", "r²SCAN+rVV10 single point in our DFT code, 7 runs (108 atoms): 25 to 145 s each on 16 vCPUs (AMD EPYC, AMD EPYC 9755, Intel Xeon 6975P-C).", "r²SCAN+rVV10 relaxation in our DFT code, 7 runs (108 atoms): 62 to 196 s each on 16 vCPUs (AMD EPYC 9755).", "HSE06 single point in our DFT code (108 atoms): 13 s on one H200.", "HSE06 relaxation in our DFT code, 13 runs (108 atoms): 11 to 29 s each on one H100.", "HSE06 search for a lower electronic state in our DFT code, 5 runs (108 atoms): 30 to 54 s each on one H100.", "r²SCAN+rVV10 search for a lower electronic state in our DFT code, 6 runs (108 atoms): 307 to 659 s each on 16 vCPUs (AMD EPYC 9755, Intel Xeon 6975P-C).", "screened hybrid single point in our DFT code (108 atoms): 22 s on one H200.", "screened hybrid single point with a search for a lower electronic state in our DFT code, 5 runs (108 atoms): 29 to 80 s each on one H100.", "rev-vdW-DF2 single point in our DFT code (108 atoms): 21 s on 16 vCPUs (AMD EPYC).", "rev-vdW-DF2 relaxation with a search for a lower electronic state in our DFT code, 5 runs (108 atoms): 72 to 260 s each on 16 vCPUs (AMD EPYC 9755).", "r²SCAN+rVV10 spin–orbit single point in our DFT code (108 atoms): 10 s on one H200.", "r²SCAN+rVV10 spin–orbit single point with a search for a lower electronic state in our DFT code, 5 runs (108 atoms): 15 to 35 s each on one H100."]}